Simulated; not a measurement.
{"formula": "SrEuH2Br2", "space_group": "P4mm", "property": "band gap", "method": {"name": "HSE06, without phonons or spin–orbit coupling", "program": "our DFT code", "known_error": "In our tests on three rock-salt chalcogenides of divalent europium, HSE06's gap was 1 to 1.5 eV narrower than the measured one, and we have no test on its other compounds."}, "notes": ["The least direct gap is taken within one spin.", "With divalent europium this gap depends on the code: VASP's is usually about 0.3 eV narrower than our DFT code's.", "HSE06 with spin–orbit coupling isn't set up here for magnets.", "The remaining notes are on the crystal's structure and ground state.", "r²SCAN can make the volume of a compound of divalent Eu 5% too small.", "r²SCAN puts europium's filled 4f states too high, so the real gap may be much wider than r²SCAN's.", "r²SCAN can choose the wrong magnetic order, or give one to a crystal that really has none."], "caution": "The crystal's structure or ground state is in some doubt; see the notes after the results.", "structure": {"cell": {"a": 4.18, "c": 7.31}, "sites": [["Sr", "1a", 0, 0, 0], ["Eu", "1b", 0.5, 0.5, 0.3721], ["H", "2c", 0.5, 0, 0.1894], ["Br", "1a", 0, 0, 0.5305], ["Br", "1b", 0.5, 0.5, 0.8368]], "relaxed_in": "r²SCAN", "starting_structure": "a calculated one from the Open Quantum Materials Database"}, "values": {"band_gap_eV": 2.79, "gap_type": "indirect", "valence_top_at": "X", "conduction_bottom_at": "Z", "least_direct_gap_eV": 2.87, "least_direct_gap_at": "Z", "band_gap_with_spin_orbit_eV": null}, "ground_state": {"method": "r²SCAN", "program": "our DFT code", "energy_above_hull_meV_per_atom": 2, "band_gap_eV": 0.96, "magnetic_order": "ferromagnetic", "kind_of_order_is_decided_in_this_method": false}, "notes_on_the_results": {"notes": ["Both edges belong to the majority spin.", "The remaining notes are on the crystal's structure and ground state.", "The magnetic order is undecided, since the lowest states are too close to rank with confidence.", "The gap depends on the order: in r²SCAN and on the same k-points, another state, with opposed spins and no net moment, has a gap that is 0.08 eV wider."]}, "run_times": {"this_property": ["Our DFT code, HSE06 single point with band energies (6 atoms, 75 k-points, bands at 7 k-points, spin-polarised): 26 s on 16 vCPUs (Intel Xeon)."]}}